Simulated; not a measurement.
{"formula": "Hf2MoAl", "space_group": "P4/mmm", "property": "relaxed structure and formation energy", "method": {"name": "r²SCAN", "program": "dft", "known_error": "On alloys and other crystals with few anions or none in our tests, it missed measured formation enthalpies by 0.05 eV per atom and volumes by 1.5% on average. Its competing phases and elements may have used any of our builds. Put on one zero, their energies agreed within 0.13 meV per atom in nine of ten, but about one magnetic run in fifty ended in another state."}, "notes": ["A learned potential took the relaxation's first steps, and DFT finished it. No distortion of lower symmetry was looked for, except any that an order of spins or orbitals brings, so the crystal may be unstable against one.", "The values with spin–orbit coupling rest on a further run, with no atom moved. All the others leave it out.", "The hull is built from a list of measured and predicted phases of these elements, in the same method. Most of those were relaxed by a learned potential and then loosely by DFT, which in a few left the potential's cell as it was.", "In our tests the cohesive energies of 22 transition metals missed by 0.4 eV per atom on average, and a compound carries its elements' errors in proportion.", "The states at the Fermi level are averaged over about 0.1 eV.", "The formation energy is relative to hcp Hf, bcc Mo and fcc Al."], "structure": {"cell": {"a": 4.558, "c": 3.542}, "sites": [["Hf", "2e", 0, 0.5, 0.5], ["Mo", "1a", 0, 0, 0], ["Al", "1c", 0.5, 0.5, 0]], "relaxed_in": "r²SCAN", "before_relaxation": {"source": "a calculated one from the Alexandria database", "space_group": "P4/mmm", "cell": {"a": 4.549, "c": 3.586}, "sites": [["Hf", "2e", 0, 0.5, 0.5], ["Mo", "1a", 0, 0, 0], ["Al", "1c", 0.5, 0.5, 0]]}}, "values": {"formation_energy_eV_per_atom": -0.293, "energy_above_hull_meV_per_atom": 30, "cohesive_energy_eV_per_atom": 5.78, "band_gap_eV": 0.0, "states_at_fermi_level_per_eV_per_atom": 0.56, "unenhanced_sommerfeld_coefficient_mJ_per_K2_per_mol_of_atoms": 1.31, "density_g_per_cm3": 10.83, "volume_Å3_per_atom": 18.39, "magnetic_order": "none", "formation_energy_with_spin_orbit_eV_per_atom": -0.301, "band_gap_with_spin_orbit_eV": 0.0, "states_at_fermi_level_with_spin_orbit_per_eV_per_atom": 0.52, "dimensions_of_bonding": 3, "is_polar": false, "nearest_neighbours_Å": {"Hf–Al": 2.89, "Hf–Mo": 2.89}, "neighbours": {"Hf": "4 Mo at 2.89 Å, 4 Al at 2.89 Å and 6 Hf (4 at 3.22 and 2 at 3.54 Å)", "Mo": "8 Hf at 2.89 Å and 4 Al at 3.22 Å", "Al": "8 Hf at 2.89 Å and 4 Mo at 3.22 Å"}, "shortest_distances_of_other_pairs_Å": {"Mo–Mo": 3.54, "Al–Al": 3.54}, "lowest_mixture_of_other_formulas": [{"formula": "Hf4Al3", "space_group": "P6/mmm", "share_of_atoms": 0.583, "formation_energy_eV_per_atom": -0.446, "structure_is_from": "the Materials Project"}, {"formula": "HfMo2", "space_group": "Fd-3m", "share_of_atoms": 0.375, "formation_energy_eV_per_atom": -0.166, "structure_is_from": "the Materials Project"}, {"formula": "Hf", "share_of_atoms": 0.042}], "energy_above_that_mixture_meV_per_atom": 29}, "notes_on_the_results": {"notes": ["The crystal lies 30 meV per atom above another structure of this formula, one from OQMD in space group P4/mmm too but with its atoms arranged differently. That structure has a formation energy of −0.323 eV per atom and 18.7 Å³ per atom, and is listed with 4 atoms in its primitive cell. On its own mesh of k-points, that structure's gap is zero in r²SCAN.", "No lower state came from starting with parallel or opposed spins."]}, "run_times": {"relaxation_and_ground_state": ["The learned potential PET-MAD, first guess at the structure, which DFT may not use (4 atoms): 12 s on 4 vCPUs (AMD EPYC).", "r²SCAN single point, 10 runs: from 7 s (4 atoms, 432 k-points, light settings) to 29 s (8 atoms, 216 k-points, spin-polarised, light settings) on 4 vCPUs (Intel Xeon), summing to 2.7 min.", "r²SCAN relaxation (4 atoms, 504 k-points, 4 steps): 13 s on 4 vCPUs (Intel Xeon).", "r²SCAN relaxation (4 atoms, 2,880 k-points, 5 steps): 23 s on 16 vCPUs (Intel Xeon).", "r²SCAN single point with band energies (4 atoms, 588 k-points, bands at 265 k-points): 15 s on 4 vCPUs (Intel Xeon).", "r²SCAN single point with density of states (4 atoms, 2,000 k-points): 20 s on 4 vCPUs (Intel Xeon).", "r²SCAN+SOC single point with density of states (4 atoms, 2,000 k-points): 25 s on 16 vCPUs (Intel Xeon).", "Together these used 28 vCPU-minutes."]}}